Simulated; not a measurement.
{"formula": "Ni2Cu3", "space_group": "R-3m", "property": "magnetocrystalline anisotropy and orbital moments", "method": {"name": "r²SCAN with spin–orbit coupling, in the projected form, by second variation, summed by tetrahedra", "program": "dft", "known_error": "On 20 ferromagnetic metals in our tests, given their measured structures and orders, it had the measured easy direction for 16 and the anisotropy constant within a factor of two for 10, but another order can reverse its sign. r²SCAN has no unique form for spins that can tilt. On 60 random magnets with small cells, in the DFT code but with smearing, older PAW data and coarser k-meshes, the spin–orbit part in its multicollinear form, which we trust less, differed from the projected form's by a median of 21%, and had the other sign for 6. In the projected form, second variation came within 10% of self-consistent runs for 56 of the 58 of those that had both."}, "notes": ["The anisotropy is for 0 K, and includes the dipolar energy. We haven't tested the orbital moments against measurements."], "caution": "The crystal's structure or ground state is in some doubt; see the notes after the results.", "values": {"anisotropy_constant_MJ_per_m3": 0.093, "anisotropy_energy_meV_per_magnetic_atom": 0.016, "easy_axis": "c", "direction_is_clear_of_the_k_point_error": true, "spin_magnetisation_T": 0.13, "orbital_moments_μB": {"spins along c": {"Ni": 0.041}, "spins along a": {"Ni": 0.03}}}, "structure": {"cell": {"a": 2.489, "c": 30.677}, "sites": [["Ni", "6c", 0, 0, 0.3998], ["Cu", "3a", 0, 0, 0], ["Cu", "6c", 0, 0, 0.2006]], "relaxed_in": "r²SCAN", "starting_structure": "a calculated one from the Alexandria database"}, "ground_state": {"method": "r²SCAN", "program": "dft", "energy_above_hull_meV_per_atom": 29, "magnetic_order": "ferromagnetic", "kind_of_order_is_decided_in_this_method": false}, "notes_on_the_results": {"notes": ["Spin–orbit coupling is added to the collinear state by second variation. In r²SCAN the spin moments within atomic spheres are Ni 0.37 μB.", "The easy axis is c. Spins at right angles to it, along a, cost 0.0159 meV per magnetic atom more, so K = 0.093 MJ/m³, to within about 0.026 from the k-points and how they are summed.", "In meV per magnetic atom, the energy along a less that along c is made of +0.0091 from spin–orbit coupling in second variation with smearing, +0.0089 from removing the smearing and −0.0021 from the dipolar fields between the atoms (without a sample's shape). Half the change in each element's spin–orbit energy is Ni +0.0070, Cu +0.0006. That splits what two elements cause together equally between them, and would add up to the first part if second order were exact. The shares leave out what removing the smearing adds, so they are at best a rough guide to which element causes the anisotropy.", "Orbital moments are means over a site's atoms, projected on orthogonalised (Löwdin) atomic orbitals, in second variation, and positive where parallel to the atom's spin.", "The anisotropy field 2|K|/M would be 1.80 T and the hardness 2.64, but no field, magnetic hardness or energy product is given as a value where μ₀M is under 0.2 T.", "The dipolar part is summed over the spin density of the run without spin–orbit coupling. It leaves out each atom's field on itself, taking an atom to be all the points that lie nearest to it.", "In its projected form, r²SCAN sees the spin density only along the direction that is being tested, so a tilt of the spins away from that direction has no exchange field.", "The finest k-mesh has 5,400 points. The directions' energies are summed on it by tetrahedra, which have no smearing but converge more slowly with the k-mesh. The density, the spin and orbital moments and the elements' shares have a Gaussian smearing of 0.1 eV. The PAW data and the cutoff, of 528 eV, are the defaults of the DFT code.", "The remaining notes are on the crystal's structure and ground state.", "The magnetic order is undecided, since the lowest states are too close to rank with confidence. DFT often gives a metal weak moments that the real one lacks, so this one's may not be real."]}, "run_times": {"this_property": ["r²SCAN single point (5 atoms, 675 k-points, spin-polarised): 16 s on 4 vCPUs (Intel Xeon).", "NumPy and SciPy, dipolar sum over the spin density: 3 s on 4 vCPUs (Intel Xeon).", "r²SCAN single point with force-theorem magnetic anisotropy, continued from the converged state (5 atoms, 675 k-points, 5,400-point k-mesh for the non-self-consistent bands, spin-polarised): 2.0 min on 4 vCPUs (Intel Xeon).", "Together these used 9.4 vCPU-minutes."]}}